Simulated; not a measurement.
{"formula": "MnIrZn2", "space_group": "Fm-3m", "property": "plasma frequency and Fermi velocity", "method": {"name": "r²SCAN", "program": "The DFT code and BoltzTraP2 26.3.1", "known_error": "In our tests on 28 metals, its plasma frequencies missed the measured ones by 13% in the median and were mostly too high, most of all in the magnets Fe and FeSn, at 1.7 and 2.6 times the measured."}, "notes": ["BoltzTraP2 interpolated the bands from 512 irreducible k-points. The sums over the Fermi surface are at 300 K, without spin–orbit coupling, averaged over magnetic domains. The plasma frequency is Drude's, unscreened. All electrons are taken to have one mean free path λ, which isn't calculated. Correlations that make electrons heavier are left out.", "These are the figures of the magnetic order that is given, and can change much with that order.", "The remaining notes are on the crystal's structure and ground state.", "r²SCAN can give a metal moments that are too large, or that the real one lacks, and can choose the wrong order."], "caution": "The crystal's structure or ground state is in some doubt; see the notes after the results.", "structure": {"cell": {"a": 6.03}, "sites": [["Mn", "4a", 0, 0, 0], ["Ir", "4b", 0.5, 0.5, 0.5], ["Zn", "8c", 0.25, 0.25, 0.25]], "relaxed_in": "r²SCAN", "starting_structure": "a calculated one from the Open Quantum Materials Database"}, "values": {"plasma_frequency_eV": 4.74, "rms_fermi_velocity_1e5_m_per_s": 6.84, "resistivity_times_mean_free_path_1e-16_ohm_m2": 15.4}, "ground_state": {"method": "r²SCAN", "program": "dft", "energy_above_hull_meV_per_atom": 0, "magnetic_order": "antiferromagnetic"}, "notes_on_the_results": {"notes": ["On their own k-mesh, these sums have 0.25 states per eV and atom at the Fermi level.", "The remaining notes are on the crystal's structure and ground state.", "In its magnetic order, a distortion strains the crystal by up to 0.3%, which is averaged out in the structure that is given."]}, "run_times": {"this_property": ["r²SCAN single point with band energies, 5 runs (8 atoms, 864 k-points, spin-polarised): from 10 s (bands at 98 k-points) to 42 s (bands at 320 k-points) on 16 vCPUs, summing to 2.1 min.", "BoltzTraP2, band interpolation and Boltzmann transport, 3 runs (8 atoms, 10 bands): from 11 s (98 irreducible k-points) to 16 s (512 irreducible k-points) on 4 vCPUs (Intel Xeon), summing to 38 s.", "Together these used 36 vCPU-minutes."]}}